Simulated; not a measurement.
{"formula": "RbSrSiO3(OH)", "space_group": "P2_1", "property": "band gap", "method": {"name": "HSE06, without phonons or spin–orbit coupling, but for the values that name the coupling", "program": "dft", "known_error": "In our tests on crystals other than halides to which it gave 4 to 6 eV, HSE06 missed 14 measured band gaps by 0.4 eV on average, nearly always too narrow, and 28 edges of absorption by as much, either way."}, "values": {"band_gap_eV": 5.74, "gap_type": "direct", "valence_top_at": "Γ", "conduction_bottom_at": "Γ", "least_direct_gap_eV": 5.74, "band_gap_with_spin_orbit_eV": 5.74}, "structure": {"cell": {"a": 5.785, "b": 7.822, "c": 5.822, "beta": 118.87}, "sites": [["Rb", "2a", 0.1416, 0, 0.2829], ["Sr", "2a", 0.4886, 0.2559, 0.9931], ["H", "2a", 0.0081, 0.2758, 0.4576], ["Si", "2a", 0.1865, 0.5154, 0.3746], ["O", "2a", 0.0095, 0.8374, 0.7016], ["O", "2a", 0.0264, 0.1709, 0.7141], ["O", "2a", 0.3515, 0.508, 0.2155], ["O", "2a", 0.373, 0.5105, 0.6912]], "relaxed_in": "r²SCAN", "starting_structure": "a calculated one from the Materials Project"}, "ground_state": {"method": "r²SCAN", "program": "dft", "energy_above_hull_meV_per_atom": 24, "band_gap_eV": 4.68, "magnetic_order": "none"}, "notes_on_the_results": {"notes": ["Spin–orbit coupling doesn't change the gap in r²SCAN on this structure, and so is taken not to change HSE06's."]}, "run_times": {"this_property": ["HSE06 single point with band energies (16 atoms, 24 k-points, bands at 4 k-points): 26 s on 16 vCPUs (Intel Xeon).", "r²SCAN+SOC single point with band energies (16 atoms, 48 k-points, with a search for the band edges over many further k-points): 30 s on 16 vCPUs (AMD EPYC).", "Together these used 15 vCPU-minutes.", "Of these, the runs added for a study of the band edges with spin–orbit coupling (methods run: r²SCAN+SOC) used 8.0 vCPU-minutes.", "A calculation may also rest on runs that weren't added for it."]}}